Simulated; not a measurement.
{"what": "The least recoil energy that knocks Cl off a surface, as in sputtering and in the ion step of plasma atomic layer etching", "surface": "Cu(100), with half a layer of Cl in fourfold hollows (c(2×2))", "kick": "It's given to the Cl atom, along the outward normal.", "series": "Other records change the material, its ending, the modifier, its coverage, the kicked atoms or the angle.", "method": "Born–Oppenheimer molecular dynamics in plane-wave PAW DFT, with r²SCAN in VASP, a cutoff of 400 eV and no dipole correction. It has a shifted 2×2 mesh, Gaussian smearing of 0.2 eV, whose free energy it follows, and the PAW files Cl and Cu.", "search": "The kicked atoms are given one common velocity, and the rest start still, at 0 K. Velocity Verlet moves them on VASP's forces, with no thermostat and a time step that keeps each move under about 0.1 Å. As bonds stretch, the electrons are solved again from spin-polarised starts, and a lower state is taken. A trial near the threshold then goes back to about where that state became the lower. The energy that it still gains is added to the outward motion of the kicked atoms and their ligands. A trial ends once the leading atom has turned back, or has come clear, with whatever it carries, by 2.5 Å more than the covalent radii's sum and at least 4 Å, or by 0.8 Å less once it's over the whole slab and pulled by under 0.2 eV/Å. One that does neither in 1.6 ps or 700 steps, or that nears the slab's next image, counts as not leaving. One that is clear counts as leaving if it has energy to spare. That is its kinetic energy along the normal, less the binding that remains and the numerical drift of the total energy, of which a hot molecule, or one with atoms that weren't kicked, is charged only its rise's share. The binding comes from the slab and the fragment calculated apart, each neutral and as it stands. Kicks are tried until one that takes it off and one that doesn't lie within 6%. That assumes that a stronger kick never does less, which can fail where the atom runs into others or can take them with it. Where that seemed likely, a weaker kick was tried too.", "limits": "This is one site and one direction, and counts only the first flight. What leaves is taken to be neutral, and the electrons stay in their lowest state that was found. Their total spin is free to change, which a real flight may be too quick for, and would then cost more. There are no vibrations, which would spread the threshold, and no spin–orbit coupling, which would lower it for a heavy open-shell atom. It isn't the ion energy at which sputtering begins, since an ion passes on only part of its energy, and that has to be turned outwards.", "check_against_measurements": "Three thresholds in r²SCAN were checked against electron-beam damage. A threshold's largest part is the energy to free an atom, which was checked by 24 elements' cohesive energies, without zero-point or spin–orbit terms. In r²SCAN those are a mean of 0.36 eV (6%) off, and the differences between elements 0.51 eV (25%), of which 94% have the right sign. The three thresholds meet the marks that were set beforehand, but those differences miss theirs, of 20%, so a comparison between elemental solids is rough. Its bonds to other elements weren't checked.", "slab": "Cu₆₄Cl₈, over 101 Å². The slab was cut from the bulk crystal, with 4 atomic layers. The lowest 2 are held at the bulk's places. Its lattice is r²SCAN+rVV10's, from our DFT code. Its free atoms were relaxed in r²SCAN in VASP, to a largest force of 0.01 eV/Å.", "threshold_in_r²SCAN": {"eV": 3.56, "between_eV": [3.559, 3.755], "found": "where the spare energy vanishes, by interpolation", "the_Cl_leaves_just_above_it_as": "Cl", "ratio_to_the_frozen_removal_energy": 1.04}, "doubts": ["Some of these results are doubtful; see the notes after them."], "the_kicked_atoms": {"about": "In r²SCAN, before the kick. Bonds are judged by distance, up to 1.25 times the covalent radii's sum, but none is counted between a compound's cations, and only one for an H on a non-metal. Bader's charges scatter by about 0.1 e between like atoms.", "kicked_mass_Da": 35.5, "depth_of_the_Cl_under_the_highest_atom_Å": 0.0, "bonds_to_the_rest_Å": {"Cl–Cu": [2.44, 2.44, 2.44, 2.44]}, "Bader_charges_e": {"the_kicked_Cl": -0.53, "mean_of_the_atoms_that_hold_it": {"Cu": 0.25}}}, "frozen_removal_energy": {"about": "The energy to take the kicked atoms far away with every atom frozen, theirs and the slab's, as single points on the r²SCAN structure. The slab and the free atoms are each neutral, and each the lowest that a few starting spins led to. The other methods start from r²SCAN's electronic states, and only rVV10 has long-range dispersion. Nothing relaxes, so it's more than a desorption energy.", "eV": {"r²SCAN": 3.43, "r²SCAN+rVV10": 3.64, "PBEsol": 3.66, "RPBE": 2.72}, "the_methods": "agree that it costs energy", "spread_eV": 0.94, "spread_%_of_r²SCAN's": 27.4, "moments_in_r²SCAN_μB": {"free Cl": 1, "the slab that is left": 0.0}}, "trials_in_r²SCAN": [{"kick_eV": 3.559, "outcome": "Cl comes clear, but would fall back", "after_fs": 117, "steps_calculated": 36, "highest_rise_Å": 3.06, "kinetic_energy_along_the_normal_eV": 0.47, "binding_that_remains_eV": 0.56, "spare_eV": 0.0, "drift_of_the_total_energy_%_of_the_kick": -2.6}, {"kick_eV": 3.755, "outcome": "Cl leaves", "after_fs": 106, "steps_calculated": 35, "highest_rise_Å": 3.06, "kinetic_energy_along_the_normal_eV": 0.65, "binding_that_remains_eV": 0.57, "spare_eV": 0.19, "gained_by_changes_of_spin_state_eV": 0.01, "drift_of_the_total_energy_%_of_the_kick": -2.8}, {"kick_eV": 5.098, "outcome": "Cl leaves", "after_fs": 74, "steps_calculated": 34, "highest_rise_Å": 3.02, "binding_that_remains_eV": 0.56, "spare_eV": 1.54, "drift_of_the_total_energy_%_of_the_kick": -4.5}], "the_slowest_flight_that_left": {"about": "In r²SCAN, after the kick of 3.755 eV. The rise, the kinetic energy and the pull are along the normal, for the centre of mass of the kicked atoms with any ligands that hung on them, less any that have broken away. Their moment is that within the PAW spheres, which hold only part of it.", "columns": ["fs", "rise_Å", "kinetic_energy_eV", "the_cell's_potential_energy_eV", "pull_back_eV_per_Å", "moment_μB"], "rows": [[13.28, 0.58, 3.14, 0.6, 1.68, 0.0], [24.74, 1.03, 2.4, 1.3, 1.62, 0.0], [40.91, 1.56, 1.64, 1.99, 1.22, 0.0], [60.56, 2.09, 1.11, 2.48, 0.77, 0.0], [79.95, 2.53, 0.84, 2.74, 0.39, 0.28], [106.24, 3.06, 0.65, 2.89, 0.23, 0.36]], "hardest_pull_eV_per_Å": 1.7, "at_a_rise_of_Å": 0.67, "as_Cl_comes_clear": {"angle_from_the_normal_deg": 0, "kinetic_energy_of_its_sideways_motion_eV": 0.0, "kinetic_energy_of_the_slab_eV": 0.1, "largest_move_of_an_atom_of_the_slab_Å": 0.15}}, "least_energy_of_a_particle_that_could_give_the_kick": {"about": "By the kinematics of one elastic head-on collision, from the r²SCAN threshold. They hold only for one direct hit from behind the atom, as by an electron that has crossed a thin foil, and aren't thresholds for a plasma's ions.", "an_ion_eV": {"He": 9.76, "Ne": 3.85, "Ar": 3.57, "Kr": 4.26, "Xe": 5.32}, "an_electron_keV": 54.6}, "tests_of_the_method": {"The frozen removal energy in r²SCAN on a shifted 4×4 mesh": {"eV": 3.39, "difference_eV": -0.04, "difference_%": -1.2}}, "structure": {"about": "In Å, with atoms counted from 0.", "cell": [[10.07, 0.0, 0.0], [0.0, 10.07, 0.0], [0.0, 0.0, 21.0]], "symbols": ["Cu", "Cu", "Cu", "Cu", "Cu", "Cu", "Cu", "Cu", "Cu", "Cu", "Cu", "Cu", "Cu", "Cu", "Cu", "Cu", "Cu", "Cu", "Cu", "Cu", "Cu", "Cu", "Cu", "Cu", "Cu", "Cu", "Cu", "Cu", "Cu", "Cu", "Cu", "Cu", "Cu", "Cu", "Cu", "Cu", "Cu", "Cu", "Cu", "Cu", "Cu", "Cu", "Cu", "Cu", "Cu", "Cu", "Cu", "Cu", "Cu", "Cu", "Cu", "Cu", "Cu", "Cu", "Cu", "Cu", "Cu", "Cu", "Cu", "Cu", "Cu", "Cu", "Cu", "Cu", "Cl", "Cl", "Cl", "Cl", "Cl", "Cl", "Cl", "Cl"], "positions": [[1.259, 1.259, 2.0], [1.259, 3.776, 2.0], [1.259, 6.294, 2.0], [1.259, 8.811, 2.0], [3.776, 1.259, 2.0], [3.776, 3.776, 2.0], [3.776, 6.294, 2.0], [3.776, 8.811, 2.0], [6.294, 1.259, 2.0], [6.294, 3.776, 2.0], [6.294, 6.294, 2.0], [6.294, 8.811, 2.0], [8.811, 1.259, 2.0], [8.811, 3.776, 2.0], [8.811, 6.294, 2.0], [8.811, 8.811, 2.0], [2.518, 2.518, 3.78], [2.518, 5.035, 3.78], [2.518, 7.552, 3.78], [2.518, 0.0, 3.78], [5.035, 2.518, 3.78], [5.035, 5.035, 3.78], [5.035, 7.552, 3.78], [5.035, 0.0, 3.78], [7.552, 2.518, 3.78], [7.552, 5.035, 3.78], [7.552, 7.552, 3.78], [7.552, 0.0, 3.78], [0.0, 2.518, 3.78], [0.0, 5.035, 3.78], [0.0, 7.552, 3.78], [0.0, 0.0, 3.78], [3.776, 3.776, 5.62], [3.776, 6.294, 5.586], [3.776, 8.811, 5.619], [3.776, 1.259, 5.586], [6.293, 3.777, 5.586], [6.294, 6.294, 5.619], [6.293, 8.812, 5.586], [6.294, 1.259, 5.619], [8.811, 3.777, 5.619], [8.811, 6.294, 5.586], [8.811, 8.812, 5.619], [8.811, 1.259, 5.586], [1.259, 3.777, 5.586], [1.259, 6.294, 5.62], [1.258, 8.812, 5.586], [1.258, 1.259, 5.619], [5.035, 5.035, 7.406], [5.035, 7.553, 7.405], [5.035, 0.0, 7.406], [5.035, 2.518, 7.405], [7.552, 5.035, 7.405], [7.553, 7.553, 7.405], [7.552, 0.0, 7.405], [7.552, 2.518, 7.405], [0.0, 5.035, 7.406], [0.0, 7.553, 7.405], [0.0, 0.0, 7.406], [0.0, 2.518, 7.405], [2.517, 5.035, 7.405], [2.517, 7.553, 7.405], [2.517, 0.0, 7.405], [2.517, 2.518, 7.405], [6.294, 6.295, 9.069], [6.294, 1.26, 9.069], [8.811, 8.811, 9.069], [8.811, 3.776, 9.068], [1.259, 6.295, 9.068], [1.259, 1.26, 9.069], [3.775, 8.812, 9.068], [3.776, 3.776, 9.068]], "held_atoms": [0, 1, 2, 3, 4, 5, 6, 7, 8, 9, 10, 11, 12, 13, 14, 15, 16, 17, 18, 19, 20, 21, 22, 23, 24, 25, 26, 27, 28, 29, 30, 31], "kicked_atoms": [64], "direction_of_the_kick": [0, 0, 1], "moves_of_over_0.2_Å_by_the_end_of_the_trial_at_3.755_eV": {"Cl 64": [0.0, 0.0, 3.06]}}, "notes_on_the_results": {"doubts": ["At 3.559 eV much binding remained where the trajectory stopped, 0.56 eV (16% of the kick). That usually means that the fragment still shares charge with the slab, which r²SCAN exaggerates. Any further loss to the slab is neglected.", "At 3.755 eV much binding remained where the trajectory stopped, 0.57 eV (15% of the kick). That usually means that the fragment still shares charge with the slab, which r²SCAN exaggerates. Any further loss to the slab is neglected."]}, "run_times": ["r²SCAN relaxation in VASP (72 atoms): 2,553 s on 32 vCPUs (AMD EPYC).", "single point in VASP (r²SCAN), 7 runs (71 to 72 atoms): 273 to 1,318 s each on 32 vCPUs (AMD EPYC).", "single points of a free atom or molecule in VASP, in several spin states (r²SCAN) (1 atoms): 31 s on 16 vCPUs (AMD EPYC).", "a leg of a r²SCAN trajectory in VASP, 7 runs (72 atoms): 2,933 to 7,435 s each on 32 vCPUs (AMD EPYC, Intel Xeon).", "single points in VASP (r²SCAN, r²SCAN+rVV10, PBEsol, RPBE), 2 runs (71 to 72 atoms): 589 to 623 s each on 32 vCPUs (AMD EPYC, Intel Xeon).", "single points of a free atom or molecule in VASP, in several spin states (r²SCAN, r²SCAN+rVV10, PBEsol, RPBE) (1 atoms): 41 s on 16 vCPUs (AMD EPYC).", "r²SCAN single point in VASP, with Bader's charges by critic2 (72 atoms): 479 s on 32 vCPUs (AMD EPYC)."]}